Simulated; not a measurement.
{"formula": "Ca2PdCu4As3", "space_group": "P-4m2", "property": "orbital make-up of the electronic states", "method": {"name": "r²SCAN, with Löwdin's projections of the states", "program": "our DFT code", "known_error": "In our tests on 61 crystals, our DFT code and VASP agreed within 0.05 eV on a centre and 1 point on a share nine times in ten, but another choice of orbitals often changes a share by 10 to 60% of itself, and typically moves a centre by 0.1 eV, or by 0.3 for an early metal's d and 0.7 for a metal's p."}, "notes": ["Our DFT code projects the states on free atoms' orbitals, made orthogonal by Löwdin's method, and our own script averages over energy, so counts and shares are approximate.", "A shell's centre is the mean energy of the middle 80% of its filled states, over all its element's atoms, and its marks are the means around their 10% and 90% points. Its count includes its share of the bonds, so a formally empty shell has one too.", "Energies are from the Fermi level, and states are counted down to −12 eV, or −17 for As 4s and As 4p. A shell may have gaps between its marks, so its centre is a mean and needn't be a level. Weight in a distant band can pull a mark far out, and the centre too.", "Densities of states are of both spins, and are converged to about 5%, except beside narrow peaks and in dips. Those at the Fermi level are averaged over about 0.1 eV, so beside a steep edge they take in its tail.", "The rest of the states lies in shells that aren't named, such as most elements' outer s, or in no orbital, as between the atoms. Most metals' empty p shells aren't projected on, so their neighbours' counts and shares take in part of that weight.", "The empty d shell of Ca is projected on for the shares, and not for the counts.", "The d shell of Ca is wide enough to take in part of the neighbours' states, so its weight at the Fermi level can be too high."], "structure": {"cell": {"a": 4.093, "c": 10.271}, "sites": [["Ca", "2g", 0, 0.5, 0.2518], ["Pd", "1a", 0, 0, 0], ["Cu", "1c", 0.5, 0.5, 0.5], ["Cu", "1d", 0, 0, 0.5], ["Cu", "2g", 0, 0.5, 0.8619], ["As", "1b", 0.5, 0.5, 0], ["As", "2g", 0, 0.5, 0.6354]], "relaxed_in": "r²SCAN", "starting_structure": "a calculated one from the Alexandria database"}, "values": {"filled_shells": {"Pd 4d": {"electrons_per_atom": 9.5, "centre_eV": -2.84, "lower_mark_eV": -4.7, "upper_mark_eV": -1.2}, "Cu 3d": {"electrons_per_atom": 9.8, "centre_eV": -3.15, "lower_mark_eV": -4.4, "upper_mark_eV": -1.8}, "As 4s": {"electrons_per_atom": 1.7, "centre_eV": -11.52, "lower_mark_eV": -12.3, "upper_mark_eV": -6.1}, "As 4p": {"electrons_per_atom": 4.4, "centre_eV": -3.61, "lower_mark_eV": -5.8, "upper_mark_eV": -0.7}}, "states_at_the_fermi_level_per_eV_per_atom": 0.23, "mean_states_per_eV_per_atom_in_ranges_from_the_fermi_level": {"−1.5 to 0 eV": 0.56, "−0.3 to 0 eV": 0.32, "0 to 0.3 eV": 0.2, "0 to 1.5 eV": 0.23}, "shares_at_the_fermi_level_percent": {"As 4p": 46, "Cu 3d": 22, "Ca 3d": 11, "Pd 4d": 9, "As 4s": 2, "the rest": 11}, "states_at_the_fermi_level_per_eV_per_atom_of_its_element": {"Ca 3d": 0.12, "Pd 4d": 0.2, "Cu 3d": 0.13, "As 4s": 0.013, "As 4p": 0.35}}, "ground_state": {"method": "r²SCAN", "program": "our DFT code", "energy_above_hull_meV_per_atom": 63, "magnetic_order": "none"}, "notes_on_the_results": {"notes": ["Within 1.5 eV of the Fermi level the density of states, per eV and atom and averaged over about 0.1 eV, is highest (1.11) at −1.45 eV. Within 1.5 eV of the Fermi level it is lowest (0.18) at +1.40 eV."]}, "run_times": {"this_property": ["Our DFT code, r²SCAN single point with density of states, 2 runs (10 atoms, 324 k-points, 1,792-point k-mesh for the density of states): 31 to 40 s each on 16 vCPUs (AMD EPYC).", "Of these, the runs added for the analysis of the shells (methods run: r²SCAN) used 8.3 vCPU-minutes.", "Of these, the runs added for the analysis of the Fermi level (methods run: r²SCAN) used 11 vCPU-minutes.", "A calculation may also rest on runs that weren't added for it."]}}